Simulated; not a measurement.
{"formula": "Y2Fe2Si2C", "space_group": "C2/m", "property": "magnetic moments under pressure", "method": {"name": "r²SCAN, from cells of slightly less and more volume with the shape and atoms relaxed, at 0 K", "program": "dft", "known_error": "In our tests of r²SCAN on three strongly magnetic metals, the net moment's fall with pressure was within 12% of the measured one in two of them, but three times too small in YFe₂, and in 29 crystals whose d ln m/d ln V was 1 or more, another meta-GGA found no magnetic order in half, and typically differed by a factor of two in the rest."}, "notes": ["The remaining notes are on the crystal's structure and ground state.", "r²SCAN can give a metal moments that are too large, or that the real one lacks, and can choose the wrong order."], "caution": "The crystal's structure or ground state is in some doubt; see the notes after the results.", "structure": {"cell": {"a": 10.711, "b": 3.938, "c": 6.812, "beta": 130.12}, "sites": [["Y", "4i", 0.4413, 0, 0.707], ["Fe", "4i", 0.2007, 0, 0.0978], ["Si", "4i", 0.1595, 0, 0.7143], ["C", "2a", 0, 0, 0]], "relaxed_in": "r²SCAN", "starting_structure": "a calculated one from the Materials Project"}, "values": {"log_moment_slope_with_log_volume": 3.3, "hydrostatic_bulk_modulus_GPa": 107}, "ground_state": {"method": "r²SCAN", "program": "dft", "energy_above_hull_meV_per_atom": 0, "magnetic_order": "antiferromagnetic"}, "notes_on_the_results": {"notes": ["With 2% less and more volume (steps of 0.02 in ln V), and the shape and atoms relaxed, in the same magnetic order, the pressure changes by +2.21 and −2.05 GPa, which is a bulk modulus of 107 GPa. Each 1% of volume changes a by 0.38%, b by 0.25% and c by 0.36%, and the angles too.", "The integral of the spin density's size, which is 0.58 μB per atom, changes by −7.11% when squeezed and by +6.10% when stretched, so d ln m/d ln V is 3.30.", "The remaining notes are on the crystal's structure and ground state.", "In its magnetic order, a distortion shifts atoms by up to 0.02 Å, which is averaged out in the structure that is given."]}, "run_times": {"this_property": ["r²SCAN relaxation in a fixed cell, 11 runs (14 atoms, 486 k-points, spin-polarised): from 79 s (3 steps) to 2.6 min (5 steps) on 16 vCPUs (AMD EPYC), summing to 20 min."]}}